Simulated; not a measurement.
{"formula": "CuZn2F6", "space_group": "P2_1/c", "property": "effective masses", "method": {"name": "r²SCAN without spin–orbit coupling or phonons, as the bare bands' conductivity masses, averaged over each edge's carriers at 300 K", "program": "The DFT code and BoltzTraP2 26.3.1"}, "notes": ["A carrier's mass is the harmonic mean over directions.", "The distance to the next band is the least at one k-point, among the states within 0.1 eV of the edge.", "A density-of-states mass is that of one band with both spins which would hold as many carriers.", "The moments are held in their order, which a real crystal may have lost at 300 K. Another order, even of nearly the same energy, can halve or double a heavy mass.", "Values are capped at 50 mₑ. A heavier mass is only rough, and the interpolation's noise can make it far too light.", "Coordinates of k are in the reciprocal axes of the conventional cell.", "The remaining notes are on the crystal's structure and ground state.", "r²SCAN can choose the wrong magnetic order, or give one to a crystal that really has none."], "caution": "Some of these results are doubtful; see the notes after them.", "structure": {"cell": {"a": 5.208, "b": 4.753, "c": 10.024, "beta": 118.42}, "sites": [["Cu", "2a", 0, 0, 0], ["Zn", "4e", 0.3185, 0.0273, 0.8117], ["F", "4e", 0.0019, 0.2094, 0.1712], ["F", "4e", 0.3229, 0.1893, 0.0042], ["F", "4e", 0.3514, 0.733, 0.1705]], "relaxed_in": "r²SCAN", "starting_structure": "a calculated one from the Alexandria database"}, "values": {"electron_mass_mₑ": 43, "electron_masses_by_direction_mₑ": {"at 16° from a": 21, "at 16° from the normal to the ab plane": "over 50", "along b": "over 50"}, "electron_density_of_states_mass_mₑ": 21, "effective_density_of_conduction_states_at_300_K_per_cm3": 2.5e+21, "conduction_bottom_at": "near k = (0.36, 0, −0.19)", "distance_to_the_next_conduction_band_of_its_spin_eV": 0.0, "distance_to_the_conduction_bottom_of_the_other_spin_eV": 1.83, "hole_mass_mₑ": "over 50", "hole_masses_by_direction_mₑ": {"at 4° from the normal to the ab plane": 38, "along b": "over 50", "at 4° from a": "over 50"}, "hole_density_of_states_mass_mₑ": 26, "effective_density_of_valence_states_at_300_K_per_cm3": 3.4e+21, "valence_top_at": "Γ", "distance_to_the_next_valence_band_of_its_spin_eV": 0.0, "distance_to_the_valence_top_of_the_other_spin_eV": 0.7}, "ground_state": {"method": "r²SCAN", "program": "dft", "energy_above_hull_meV_per_atom": 43, "magnetic_order": "ferromagnetic", "kind_of_order_is_decided_in_this_method": false}, "notes_on_the_results": {"notes": ["Electrons, whose edge lies at a point near k = (0.36, 0, −0.19): 20.8 mₑ at 16° from a, 80 at 16° from the normal to the ab plane and 110 along b, with a harmonic mean of 42.9. Their density-of-states mass, that of one band with both spins which would hold as many carriers as all their valleys do, is 21.4 mₑ. At the edge's own wavevector, the next band of its spin lies 0.07 eV higher. Among the states within 0.1 eV of the edge, that vertical distance falls to zero. The other spin's edge lies about 1.83 eV higher.", "The valence band comes within 0.02 eV of its top at a point near k = (0.36, 0, −0.19) too.", "Holes, whose edge lies at Γ: 37.8 mₑ at 4° from the normal to the ab plane, 130 along b and 150 at 4° from a, with a harmonic mean of 73. Their band comes within 0.02 eV of that edge at a point near k = (0.36, 0, −0.19), where the gap counts as direct. Their density-of-states mass, that of one band with both spins which would hold as many carriers as all their valleys do, is 26.1 mₑ. At the edge's own wavevector, the next band of its spin lies 0.02 eV lower. Among the states within 0.1 eV of the edge, that vertical distance falls to zero. The other spin's edge lies about 0.70 eV lower.", "HSE06 puts the conduction bottom near k = (0.35, 0.02, −0.13), so the electrons' masses may differ from these.", "The gap of these bands, 1.37 eV, is well under HSE06's, 4.71, but HSE06 can overstate the gaps of such compounds, so either may be the nearer.", "The remaining notes are on the crystal's structure and ground state.", "Another structure of this formula, one from Alexandria in space group P4_2/mnm, lies 23 meV per atom below the crystal.", "The magnetic order is undecided, since the lowest states are too close to rank with confidence.", "Without a U, the gap in r²SCAN of a compound with moments on an open d shell can be several times too narrow."], "on_the_method": {"known_error": "We have no test on magnets or on bands as narrow as its electrons' and holes', whose masses depend strongly on the functional, and whose real carriers often hop as small polarons."}}, "run_times": {"this_property": ["r²SCAN single point with band energies, 5 runs (18 atoms, 168 k-points, spin-polarised): from 18 s (bands at 1 k-point) to 44 s (bands at 320 k-points) on 16 vCPUs (AMD EPYC), summing to 2.4 min.", "BoltzTraP2, band interpolation and Boltzmann transport (18 atoms, 4 bands, 143 irreducible k-points): 4 s on 4 vCPUs (AMD EPYC).", "Together these used 39 vCPU-minutes."]}}